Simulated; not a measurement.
{"film": "amorphous In–Si–Zn oxide (In:Si:Zn = 3:1:2)", "defect": "an oxygen vacancy", "series": "Oxygen vacancies in amorphous In–Si–Zn oxide (In:Si:Zn = 3:1:2), from site to site", "method": "Plane-wave PAW DFT in our DFT code, at the one k-point (¼, ¼, ¼) and at the film's own fixed lattice. r²SCAN found the structures, with the middle of a smooth cutoff at 330 eV in the searches and then at 540 eV. HSE06, DD-PBE0 and HISS are single points at those structures, at 510 eV. DD-PBE0 has 1/ε∞ = 0.282 of exact exchange, by the film's calculated ε∞, and HISS is a double range-separated hybrid. An even number of electrons was relaxed without spin, and then tested for a lower magnetic state in r²SCAN, but in the hybrids only at saddles with a narrow gap. \"HSE06, relaxed\" is no single point, but has each structure converged again in HSE06. At each charge DFT relaxed starting structures about the site, and for a full shell that stayed there a learned potential proposed more. The lowest form at the site was taken, which needn't be the lowest in the cell. Where hops were searched, it then settled, step by step, into any lower minimum that it reaches with its electrons kept, either over less than 0.2 eV or, if that minimum is no hop away, by a way no higher than its lowest hop. Values are for the settled form unless they say otherwise. A vacancy lies at that O site of the perfect film which is left over when all O are matched to those by the least movement, so it can move while trapped electrons stay on some of the same metals. An ionised one often settles at another site, and its main level then includes that move. Annealing, which wasn't done, would let an ionised one find lower sites and the glass close up further about it, and so raise its levels. Where no other start held two electrons, some moved metals or an O by 1 to 3 Å to make room for them, and how fast such a form arises is unknown. A formation energy has the Fermi level at the conduction edge, counts O from ½O₂ and H from ½H₂ at rest, and has Kumagai and Oba's correction for a charge's images. A level (q/q′) is the Fermi level at which those charges tie. Levels are counted from the same method's conduction edge in the perfect cell, with its atoms at rest, so a negative one is in the gap and a positive one in the band. That edge is at Γ, from a 2×2×2 mesh. Electrons that spread over more than a quarter of the atoms are the band's, and give no value. Atoms' shares and charges, lengths and harmonic wavenumbers are r²SCAN's. A free energy adds the ideal gas and three modes for each atom that comes or goes, and no other change in the film's vibrations or edges. To see whether the glass itself had relaxed, each full shell's form was undone, with any missing O put back in the best of up to 25 holes. A form one hop away wasn't, and may include such a gain. It's the end of one of the lowest few hops, and others may end lower. A metal counts as bonded to O and to H within 2.65 and 2.45 Å for In, 2.15 and 1.95 Å for Si and 2.5 and 2.25 Å for Zn. A bond to O is broken or made if it passes that by 0.15 Å on both sides. Coordinates are in Å from the O, the vacant site, the H or the middle of two H.", "film's_making": "The film is modelled by 6 cubic and periodic cells of 145 atoms, with no surface and no hydrogen of their own. They're fully oxidised (In at +3, Si at +4, Zn at +2), so no cation dopes them, and they have no carriers. A learned potential cooled each from a melt, at 30 K/ps from 1,900 to 700 K, at no pressure. Its cations began mixed at random, and cells so small can't show whether they would separate. r²SCAN relaxed the cells to zero pressure, though a cube keeps a shear stress, mostly of 1 to 2 GPa, and aged them: it put a vacancy (neutral, and +2) or a proton at each O, or a hydride beside each metal atom, relaxed, undid that and relaxed again, and kept forms that were over 0.04 eV lower with no O–O or metal–metal bond. A wider search can still find lower ones. A sputtered or ALD film isn't made so, and its structure may differ.", "known_errors": "A random sample of defects was repeated, across some tens of amorphous oxides of In or Sn with various other cations. At the same structures, 34 r²SCAN levels differed in VASP by 0.03 eV, and 70 formation energies by 0.05 (root mean squares; 2 and 4% of the gap). From each method's conduction edge, 136 levels lay on average 0.53 eV higher in r²SCAN than in the RPA with G₀W₀'s edge, and 0.38 higher in HSE06 (20 and 14% of G₀W₀'s gap). DD-PBE0's and HISS's differed from the RPA's by 2 and 4% of it (root mean squares), though their gaps are 19 and 23% wider. None of those was a one-electron level, or that of a hydroxyl's own search. The following tests are of the same methods in amorphous In–Ga–Zn oxides, and not in this film. At 34 sites r²SCAN's search was repeated with twice the effort and another seed. Of their 60 forms, 49 kept their energy within 0.05 eV. Seven came out lower, by up to 0.4 eV (about 30% of r²SCAN's gap), and four higher, by up to 0.75. Forms in five compositions were relaxed again in cells eight times as large, in r²SCAN at the lower cutoff and with no new search. Some bare vacancies then gave their electrons to the band, and fell by 0.4 to 1.5 eV (30% of r²SCAN's gap or more), so the small cell can hold forms that a film wouldn't. They were all three neutral ones whose filled level lay within 0.3 eV of the conduction edge, three of 13 from there to 0.7, and seven of nine at +1 within 0.6, but none of 13 deeper forms. With electrons kept at the defect, 39 levels moved by 0.05 eV (root mean square; 4% of that gap), and 81 formation energies by 0.06, but 20 others, in which more than five atoms move over 0.5 Å, by 0.18 (15%). Where the ionised vacancy barely stays at its site, how far it settles depends on the search. ", "lab_check": "Nothing that this method gives for defects in this film has been checked against measurements. Against six measured amorphous oxides with Sn or Mg, HSE06's gaps were on average 31% too narrow, and HISS's and DD-PBE0's 12 and 15% off (root mean squares). What follows is of the same method in oxides of In, Ga and Zn alone. We found no measured thermodynamic level or formation energy of this defect in an amorphous film, so those and their trends with composition are unchecked. In crystalline ZnO, each method makes the vacancy deep, with no stable +1 charge, as is observed. Its filled level's depth there was 32% (1.0 eV) less than its absorption peak's energy in HSE06, which misses our bar of 0.8 eV, and 9 to 11% less in DD-PBE0 and HISS. With no bar set, 53 neutral vacancies' filled levels in amorphous InGaZnO₄ were compared with the mean optical depths of states in two sorts of transistor, which were put down to vacancies only by comparison with DFT. On average HSE06's were 17 and 31% too shallow, DD-PBE0's 36 and 13% too deep, and HISS's within 15%. HSE06's gap of amorphous InGaZnO₄ is 21% under measured ones, and DD-PBE0's and HISS's are 8 to 9% over.", "cell": {"atoms": "In30 Si10 Zn20 O85", "side_Å": 12.23, "film's_density_g/cm³": 5.81}, "site": "cell 5, site 144 (In4), an O that was chosen at random, apart from its cell's others", "that_O_in_the_perfect_film": {"its_metals_(and_how_many_O_each_has)": "In at 2.17 Å (6 O), In at 2.21 Å (5 O), In at 2.25 Å (5 O), In at 2.38 Å (6 O)", "Bader_charge_e": -1.3, "electron's_potential_energy_over_the_mean_at_O_eV": 0.17, "atoms_within_3.5_Å_xyz": "O 0.00 0.00 0.00; In 0.45 -2.01 0.69; In 0.32 -0.82 -2.03; In -0.10 0.70 2.14; In 1.18 1.99 -0.59; O -1.82 -0.69 -2.05; O 1.31 -0.80 2.40; O 2.77 0.69 -0.22; O 0.27 1.26 -2.62; Zn -2.93 -0.76 -0.24; O 1.05 2.35 1.64; O 0.18 -2.84 -1.27; O -2.01 -2.33 0.69; O -0.71 3.13 -0.91; O -2.03 0.56 2.59; O 2.62 -2.24 0.23; In -1.84 1.59 -2.46"}, "cell's_gap_eV": {"r²SCAN": 1.31, "HSE06": 2.4, "DD-PBE0": 3.4, "HISS": 3.3, "HSE06, relaxed": 2.47}, "calculated_static_permittivity_in_the_correction": 13.3, "charges": [{"charge": "+2", "starting_structures": "29, of which 5 went to another place or bonding", "film's_change": {"furthest_move": "O by 1.37 Å", "move_over_0.5_Å": "21 O, 8 In and 5 Zn", "bonds_broken": "7 In–O and 4 Zn–O", "bonds_made": "9 In–O and 5 Zn–O"}, "atoms_within_3.5_Å_xyz": "In 0.81 -0.73 -1.66; O 0.25 -2.18 -0.24; O -1.72 0.05 1.40; O 2.30 0.35 -0.40; In -0.49 -1.74 1.65; O -1.38 -0.65 -1.99; In -0.24 1.23 2.17; O 1.06 -0.43 2.39; Zn -2.59 -0.63 -0.29; O 0.49 1.46 -2.34; In 1.63 2.42 -0.65; O 1.07 2.62 1.48; In -1.64 1.55 -2.40; O -2.59 2.04 -0.62; In 2.88 -0.95 1.50; O -2.47 -2.38 0.67", "formation_energy_eV": {"r²SCAN": 3.36, "HSE06": 3.5, "DD-PBE0": 4.43, "HISS": 4.67, "HSE06, relaxed": 3.59}, "of_which_the_images'_correction_in_r²SCAN_eV": 0.4, "a_lower_form_one_hop_away": {"hop": "the vacancy moves", "barrier_in_r²SCAN_eV": 0.82, "formation_energy_eV": {"r²SCAN": 2.9, "HSE06": 3.08, "DD-PBE0": 4.04, "HISS": 4.42, "HSE06, relaxed": 3.15}}}, {"charge": "+1", "starting_structures": "7, of which 2 gave electrons to the conduction band", "trapped_electrons": {"of_the_highest_filled_level": "In with 5 O has 12% (and gains 0.22 e), In with 5 O has 8% (and gains 0.14 e), In with 4 O has 5% (and gains 0.11 e)", "closest_of_those_metals": "In–In at 3.07 Å, against 2.97 in the perfect film"}, "film's_change": {"furthest_move": "Zn by 1.06 Å", "move_over_0.5_Å": "1 Zn and 2 O", "bonds_broken": "2 Zn–O", "bonds_made": "2 Zn–O"}, "trapped_electrons'_Kohn–Sham_level_eV": {"r²SCAN": -0.25, "HSE06": -0.61, "DD-PBE0": -1.43, "HISS": -0.93, "HSE06, relaxed": -0.86}, "formation_energy_eV": {"r²SCAN": 3.97, "HSE06": 3.99, "DD-PBE0": 4.52, "HISS": 4.89, "HSE06, relaxed": 4.02}, "of_which_the_images'_correction_in_r²SCAN_eV": 0.14}, {"charge": "0", "starting_structures": "39", "trapped_electrons": {"of_the_highest_filled_level": "In with 3 O has 20% (and gains 0.80 e), In with 4 O has 8% (and gains 0.25 e)", "closest_of_those_metals": "In–In at 2.85 Å, against 3.13 in the perfect film"}, "film's_change": {"furthest_move": "Zn by 1.21 Å", "move_over_0.5_Å": "1 Zn, 5 O and 2 In", "bonds_broken": "3 In–O and 2 Zn–O", "bonds_made": "3 In–O and 3 Zn–O"}, "atoms_within_3.5_Å_xyz": "In -0.23 -1.93 0.64; In 0.91 -0.56 -1.79; In -0.11 0.45 2.20; O -1.25 -0.63 -2.04; O 2.40 0.49 -0.43; In 1.42 2.38 -0.46; O 0.84 2.25 1.64; O 0.53 1.43 -2.52; O -2.17 0.63 2.04; Zn -3.24 0.24 0.38; In -1.61 1.59 -2.40; O 1.61 -0.50 2.93; O -0.67 3.21 -0.87; O 0.04 -3.38 -0.81", "trapped_electrons'_Kohn–Sham_level_eV": {"r²SCAN": -1.0, "HSE06": -1.65, "DD-PBE0": -2.56, "HISS": -2.22, "HSE06, relaxed": -1.67}, "formation_energy_eV": {"r²SCAN": 3.43, "HSE06": 3.22, "DD-PBE0": 3.31, "HISS": 3.73, "HSE06, relaxed": 3.24}}], "level_(+2/0)_from_the_conduction_edge_eV": {"r²SCAN": 0.04, "HSE06": -0.14, "DD-PBE0": -0.56, "HISS": -0.47, "HSE06, relaxed": -0.17}, "that_level_with_the_lower_forms_one_hop_away_eV": {"r²SCAN": 0.27, "HSE06": 0.07, "DD-PBE0": -0.36, "HISS": -0.34, "HSE06, relaxed": 0.04}, "stable_charge_at_the_conduction_edge,_before_any_hop": {"r²SCAN": "+2", "HSE06": "0", "DD-PBE0": "0", "HISS": "0", "HSE06, relaxed": "0"}, "those_methods_agree_on_it": false, "levels_with_every_charge_at_the_chosen_site_eV": {"(+2/+1)": {"r²SCAN": 0.61, "HSE06": 0.49, "DD-PBE0": 0.09, "HISS": 0.21, "HSE06, relaxed": 0.44}, "(+1/0)": {"r²SCAN": -0.53, "HSE06": -0.77, "DD-PBE0": -1.21, "HISS": -1.15, "HSE06, relaxed": -0.79}}, "correlation_energy_U_there,_the_second_electron's_level_less_the_first's_eV": {"r²SCAN": -1.15, "HSE06": -1.25, "DD-PBE0": -1.29, "HISS": -1.37, "HSE06, relaxed": -1.22}, "notes": ["At charge +2, the film doesn't go back once the defect is undone, but in r²SCAN stays 0.09 eV over where it began.", "At charge +1, in r²SCAN, the highest filled level lies over the conduction edge or within 0.6 eV of it, so in a larger cell the band may take its electrons.", "In HSE06 and relaxed HSE06, the other charge is the stable one after that hop."], "note_on_the_runs": "A run of rough relaxations has up to four, with the time of all and the steps of the longest.", "run_times": ["rough r²SCAN relaxations of a search, in our DFT code, 47 runs (144 to 145 atoms): 64 to 1,877 s each on 4 vCPUs (AMD EPYC, AMD EPYC 9755, Intel Xeon).", "relaxations with a learned potential, and not DFT, 2 runs (144 atoms): 7 to 8 s each on one shared H100.", "r²SCAN relaxation and single point, in our DFT code, 6 runs (144 to 145 atoms): 130 to 517 s each on 8 vCPUs (AMD EPYC, AMD EPYC 9755, Intel Xeon).", "single points in HSE06, DD-PBE0, HISS, with the search for lower states, in our DFT code, 4 runs (144 to 145 atoms): 34 to 126 s each on one H100.", "HSE06 relaxation and single point, in our DFT code, 4 runs (144 to 145 atoms): 19 to 54 s each on one H100.", "the molecule O₂ in each method, in our DFT code (2 atoms): 42 s on one H200.", "r²SCAN force constants by finite differences, in our DFT code (145 atoms): 176 s on 8 vCPUs (AMD EPYC).", "single points in r²SCAN, HSE06, DD-PBE0, HISS, with the search for lower states, in our DFT code (145 atoms): 94 s on one H100.", "single points in HSE06, with the search for lower states, in our DFT code (145 atoms): 35 s on one H100."]}